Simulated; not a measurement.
{"series": "The ions of W(PF3)ₙ, in the gas", "what_changes": "the number of PF3 ligands, n", "about": "These values are gathered from the members' own records, and the series may have further members that aren't given here. A pair of members is compared in the methods that have both. The methods disagree on it if two put it in opposite orders, each by more than any stated margin, and it's otherwise too close to tell if one is within that margin. Signs are counted likewise. A percentage is null where the mean size is within the margin. Agreement between methods doesn't show that they're right.", "quantities": [{"quantity": "the vertical ionisation energy, in eV", "methods_and_checks": ["Single points in PySCF, in a triple-zeta basis with diffuse functions (quadruple zeta for CCSD(T)), on ωB97X-D3(BJ) structures, with a shared spin–orbit shift and, unless the value is vertical, zero-point energy. A member may never have been made. The check that follows covers only the members that are marked as within it. On 24 measured vertical ionisation energies of transition metals' compounds (d⁰ and d¹⁰ halides and oxides, metallocenes and two carbonyls), ωB97M-V is off by a mean of 0.22 eV (2.3%), which passes the limit of 5% that was set beforehand, as do its trends."], "members": [{"member": "W(PF3)", "note": "The methods disagree on the spin of W(PF3): the septet is lower in ωB97M-V, by up to 0.08 eV. The relaxed W(PF3) is taken as the quintet in every method. The spin–orbit shift, which is only rough for a transition metal's ions, is 0.34 eV for this value. Its own record has more doubts.", "ωB97M-V": 7.17, "PBE0-D3(BJ)": 7.34, "r²SCAN-D4": 7.37, "B2GP-PLYP-D3(BJ)": 7.34, "CCSD(T)": 7.33}, {"member": "W(PF3)2", "ωB97M-V": 7.63, "PBE0-D3(BJ)": 7.69, "r²SCAN-D4": 7.68, "B2GP-PLYP-D3(BJ)": 7.88}, {"member": "W(PF3)3", "ωB97M-V": 8.54, "PBE0-D3(BJ)": 8.66, "r²SCAN-D4": 8.57, "B2GP-PLYP-D3(BJ)": 8.87}, {"member": "W(PF3)4", "ωB97M-V": 8.67, "PBE0-D3(BJ)": 8.78, "r²SCAN-D4": 8.7, "B2GP-PLYP-D3(BJ)": 9.0}], "agreement": {"margin": 0.05, "all methods": {"on_each_member's_sign": {"agree": 4, "disagree": 0}, "on_each_pair's_order": {"agree": 6, "disagree": 0}}, "PBE0-D3(BJ) against ωB97M-V": {"on_each_member's_sign": {"agree": 4, "disagree": 0}, "on_each_pair's_order": {"agree": 6, "disagree": 0}, "mean_difference": 0.115, "mean_absolute_difference_as_percent_of_the_mean_size": 1.4, "mean_absolute_difference_in_changes_between_members_as_percent_of_their_mean_size": 6.3}, "r²SCAN-D4 against ωB97M-V": {"on_each_member's_sign": {"agree": 4, "disagree": 0}, "on_each_pair's_order": {"agree": 6, "disagree": 0}, "mean_difference": 0.0775, "mean_absolute_difference_as_percent_of_the_mean_size": 1.0, "mean_absolute_difference_in_changes_between_members_as_percent_of_their_mean_size": 9.8}, "B2GP-PLYP-D3(BJ) against ωB97M-V": {"on_each_member's_sign": {"agree": 4, "disagree": 0}, "on_each_pair's_order": {"agree": 6, "disagree": 0}, "mean_difference": 0.27, "mean_absolute_difference_as_percent_of_the_mean_size": 3.4, "mean_absolute_difference_in_changes_between_members_as_percent_of_their_mean_size": 10.4}}}, {"quantity": "the adiabatic ionisation energy, in eV", "methods_and_checks": ["Single points in PySCF, in a triple-zeta basis with diffuse functions (quadruple zeta for CCSD(T)), on ωB97X-D3(BJ) structures, with a shared spin–orbit shift and, unless the value is vertical, zero-point energy. A member may never have been made. Each ion has the lowest form that any start reached. Other isomers weren't searched for, and may lie lower. The check that follows covers only the members that are marked as within it. On 23 measured adiabatic ionisation energies of transition metals' compounds (small oxides, carbonyls, Cp compounds and three monofluorides), ωB97M-V is off by a mean of 0.22 eV (2.9%), which passes the limit of 5% that was set beforehand, as do its trends."], "members": [{"member": "W(PF3)", "note": "The methods disagree on the spin of W(PF3): the septet is lower in ωB97M-V, by up to 0.08 eV. The relaxed W(PF3) is taken as the quintet in every method. The spin–orbit shift, which is only rough for a transition metal's ions, is 0.36 eV for this value. Its own record has more doubts.", "ωB97M-V": 6.7, "PBE0-D3(BJ)": 6.87, "r²SCAN-D4": 6.95, "B2GP-PLYP-D3(BJ)": 6.85, "CCSD(T)": 6.8}, {"member": "W(PF3)2", "note": "The sextet of W(PF3)2⁺ lies too close to its quartet to be sure of its spin.", "ωB97M-V": 7.01, "PBE0-D3(BJ)": 7.08, "r²SCAN-D4": 7.14, "B2GP-PLYP-D3(BJ)": 7.25}, {"member": "W(PF3)3", "ωB97M-V": 7.97, "PBE0-D3(BJ)": 8.13, "r²SCAN-D4": 8.12, "B2GP-PLYP-D3(BJ)": 8.31}, {"member": "W(PF3)4", "ωB97M-V": 8.07, "PBE0-D3(BJ)": 8.21, "r²SCAN-D4": 8.21, "B2GP-PLYP-D3(BJ)": 8.4}], "agreement": {"margin": 0.05, "all methods": {"on_each_member's_sign": {"agree": 4, "disagree": 0}, "on_each_pair's_order": {"agree": 6, "disagree": 0}}, "PBE0-D3(BJ) against ωB97M-V": {"on_each_member's_sign": {"agree": 4, "disagree": 0}, "on_each_pair's_order": {"agree": 6, "disagree": 0}, "mean_difference": 0.135, "mean_absolute_difference_as_percent_of_the_mean_size": 1.8, "mean_absolute_difference_in_changes_between_members_as_percent_of_their_mean_size": 6.3}, "r²SCAN-D4 against ωB97M-V": {"on_each_member's_sign": {"agree": 4, "disagree": 0}, "on_each_pair's_order": {"agree": 6, "disagree": 0}, "mean_difference": 0.167, "mean_absolute_difference_as_percent_of_the_mean_size": 2.3, "mean_absolute_difference_in_changes_between_members_as_percent_of_their_mean_size": 7.3}, "B2GP-PLYP-D3(BJ) against ωB97M-V": {"on_each_member's_sign": {"agree": 4, "disagree": 0}, "on_each_pair's_order": {"agree": 6, "disagree": 0}, "mean_difference": 0.265, "mean_absolute_difference_as_percent_of_the_mean_size": 3.6, "mean_absolute_difference_in_changes_between_members_as_percent_of_their_mean_size": 13.0}}}, {"quantity": "the adiabatic electron affinity, in eV", "methods_and_checks": ["Single points in PySCF, in a triple-zeta basis with diffuse functions (quadruple zeta for CCSD(T)), on ωB97X-D3(BJ) structures, with a shared spin–orbit shift and, unless the value is vertical, zero-point energy. A member may never have been made. Each ion has the lowest form that any start reached. Other isomers weren't searched for, and may lie lower. The check that follows covers only the members that are marked as within it. On 36 measured adiabatic electron affinities of transition metals' compounds (mostly oxides and carbonyls, with only two halides), ωB97M-V is off by a mean of 0.20 eV (9.8%), which passes the limit of 12% that was set beforehand, as do its trends."], "members": [{"member": "W(PF3)", "note": "The methods disagree on the spin of W(PF3): the septet is lower in ωB97M-V, by up to 0.08 eV. The relaxed W(PF3) is taken as the quintet in every method. The methods disagree on the spin of W(PF3)⁻: the quartet is lower in PBE0-D3(BJ), by up to 0.03 eV. The relaxed W(PF3)⁻ is taken as the doublet in every method. Its own record has more doubts.", "ωB97M-V": 1.57, "PBE0-D3(BJ)": 1.28, "r²SCAN-D4": 1.32, "B2GP-PLYP-D3(BJ)": 1.72, "CCSD(T)": 1.76}, {"member": "W(PF3)2", "ωB97M-V": 1.97, "PBE0-D3(BJ)": 2.07, "r²SCAN-D4": 2.12, "B2GP-PLYP-D3(BJ)": 2.15}, {"member": "W(PF3)3", "ωB97M-V": 2.2, "PBE0-D3(BJ)": 2.28, "r²SCAN-D4": 2.32, "B2GP-PLYP-D3(BJ)": 2.3}, {"member": "W(PF3)4", "ωB97M-V": 2.55, "PBE0-D3(BJ)": 2.61, "r²SCAN-D4": 2.65, "B2GP-PLYP-D3(BJ)": 2.62}], "agreement": {"margin": 0.05, "all methods": {"on_each_member's_sign": {"agree": 4, "disagree": 0}, "on_each_pair's_order": {"agree": 6, "disagree": 0}}, "PBE0-D3(BJ) against ωB97M-V": {"on_each_member's_sign": {"agree": 4, "disagree": 0}, "on_each_pair's_order": {"agree": 6, "disagree": 0}, "mean_difference": -0.0125, "mean_absolute_difference_as_percent_of_the_mean_size": 6.4, "mean_absolute_difference_in_changes_between_members_as_percent_of_their_mean_size": 37.5}, "r²SCAN-D4 against ωB97M-V": {"on_each_member's_sign": {"agree": 4, "disagree": 0}, "on_each_pair's_order": {"agree": 6, "disagree": 0}, "mean_difference": 0.03, "mean_absolute_difference_as_percent_of_the_mean_size": 7.5, "mean_absolute_difference_in_changes_between_members_as_percent_of_their_mean_size": 38.5}, "B2GP-PLYP-D3(BJ) against ωB97M-V": {"on_each_member's_sign": {"agree": 4, "disagree": 0}, "on_each_pair's_order": {"agree": 6, "disagree": 0}, "mean_difference": 0.125, "mean_absolute_difference_as_percent_of_the_mean_size": 6.0, "mean_absolute_difference_in_changes_between_members_as_percent_of_their_mean_size": 12.0}}}, {"quantity": "the peak of the total cross section for ionisation by electrons, in Å²", "methods_and_checks": ["The binary-encounter-Bethe (BEB) model, on PySCF's Hartree–Fock orbitals with its threshold moved to DFT's ionisation energy, or on G₀W₀'s levels from ωB97X-D3(BJ). Both have core potentials beyond Ne. On 1 measured peak cross section of a transition metal's compound, BEB on Hartree–Fock's levels is off by 0.30 Å² (2.0%), but that is too few to judge."], "members": [{"member": "W(PF3)", "note": "The methods disagree on the spin of W(PF3): the septet is lower in ωB97M-V, by up to 0.08 eV. The relaxed W(PF3) is taken as the quintet in every method. The triplet of W(PF3) lies too close to its quintet to be sure of its spin.", "BEB on Hartree–Fock's levels": 11.2, "BEB on G₀W₀'s levels": 13.9}, {"member": "W(PF3)2", "BEB on Hartree–Fock's levels": 16.0, "BEB on G₀W₀'s levels": 19.3}, {"member": "W(PF3)3", "BEB on Hartree–Fock's levels": 20.6, "BEB on G₀W₀'s levels": 24.5}, {"member": "W(PF3)4", "BEB on Hartree–Fock's levels": 24.7, "BEB on G₀W₀'s levels": 29.7}], "agreement": {"BEB on G₀W₀'s levels against BEB on Hartree–Fock's levels": {"on_each_member's_sign": {"agree": 4, "disagree": 0}, "on_each_pair's_order": {"agree": 6, "disagree": 0}, "mean_difference": 3.73, "mean_absolute_difference_as_percent_of_the_mean_size": 20.6, "mean_absolute_difference_in_changes_between_members_as_percent_of_their_mean_size": 16.6}}}, {"quantity": "the mean static electronic polarisability, in Å³", "methods_and_checks": ["ωB97M-V without its VV10 term, in PySCF, with all electrons in x2c-TZVPPall and diffuse functions. The polarisability is the electronic part alone, from the dipole in small static fields. The check that follows covers only the members that are marked as within it. On 16 measured polarisabilities (of hydrides, halides, three metallocenes and OsO4), ωB97M-V is off by a mean of 0.31 Å³ (3.6%), which passes the limit of 6% that was set beforehand, as do its trends."], "members": [{"member": "W(PF3)", "note": "The methods disagree on the spin of W(PF3): the septet is lower in ωB97M-V, by up to 0.08 eV. The relaxed W(PF3) is taken as the quintet in every method. The triplet of W(PF3) lies too close to its quintet to be sure of its spin.", "ωB97M-V": 13.6}, {"member": "W(PF3)2", "ωB97M-V": 15.9}, {"member": "W(PF3)3", "ωB97M-V": 16.8}, {"member": "W(PF3)4", "ωB97M-V": 21.0}]}]}